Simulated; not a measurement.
{"formula": "Sr5Ti2N6", "space_group": "C2/c", "property": "point defect", "of": {"defect": "O on N's site", "site": ["N", "8f", 0.0555, 0.4847, 0.3761]}, "method": {"name": "r²SCAN supercell at one k-point, searched from several starting structures in PBEsol, relaxed in VASP, given its energies by single points in our DFT code, corrected for its size, and set against HSE06's band edges", "program": "VASP 6.6.1 for the supercells' structures, with our DFT code for their energies, our DFT code for the band edges and the permittivity, and pydefect 0.10.1 for the correction", "known_error": "Twenty donors' levels were 0.15 eV from measured ones on average, but the seven deeper than 0.1 eV were 0.4 off and the worst 1.4; formation energies were 0.5 eV off for Schottky and Frenkel pairs, nearly all in halides, and a like calculation of neutral oxygen vacancies was 0.8 eV off. All those tests but the oxygen vacancies' had VASP's energies for the supercells, and not our DFT code's. The cells weren't relaxed again in our DFT code, which would usually change the energies only slightly. A capture's relaxation and emission peak are more sensitive to that."}, "notes": ["Charges from +1 to −1 were calculated, in a supercell of 78 atoms whose images lie 10.6 Å apart. There, at one mean-value k-point, away from Γ, VASP relaxed twelve defect structures with PBEsol, and then, with r²SCAN, the best at each charge that the defect held. A relaxation stops, often at its first step in the second functional, once it is predicted to gain under 4 meV more in the first or 8 meV in the second, and that gain is counted. One that runs out of steps may have up to 50 meV left. The size correction (after Kumagai and Oba) uses a static permittivity of 15.0 to 19.2 by axis. Of three sites it is on the one that is lowest at a charge of +1, by 0.17 and 0.46 eV in PBEsol. Its other charges were started only there, and on another site its levels may differ.", "The remaining notes are on the crystal's structure and ground state.", "The gap in r²SCAN is typically 20 to 30% too narrow, by our tests."], "caution": "Some of these results are doubtful; see the notes after them.", "structure": {"cell": {"a": 10.581, "b": 6.826, "c": 13.593, "beta": 101.83}, "sites": [["Sr", "4e", 0, 0.1426, 0.25], ["Sr", "8f", 0.0402, 0.2371, 0.0012], ["Sr", "8f", 0.1559, 0.3812, 0.7213], ["Ti", "8f", 0.224, 0.3905, 0.4285], ["N", "8f", 0.0555, 0.4847, 0.3761], ["N", "8f", 0.1479, 0.0261, 0.6444], ["N", "8f", 0.2121, 0.1044, 0.4266]], "relaxed_in": "r²SCAN", "starting_structure": "a calculated one from the Materials Project"}, "values": {"host_band_gap_eV": 2.59, "stable_charges": [1, 0], "further_charges_may_be_stable": true, "transition_levels": [{"charges": "+1/0", "above_valence_band_eV": 2.26, "below_conduction_band_eV": 0.33, "kind": "electron localised at the defect"}], "formation_energy_with_fermi_level_at_valence_band_top_eV": {"+1": -1.07, "0": 1.19}, "formation_energy_with_fermi_level_in_mid_gap_eV": 0.22, "growth_for_these_energies": {"favours_the_defect": "most", "chemical_potentials_from_elements_at_0_K_eV": {"O": -5.72, "N": -1.58}, "in_equilibrium_with": ["the phases into which the crystal would decompose, in its place", "solid Sr₄TiN₄ from the Materials Project", "solid SrTiN₂ from the Materials Project", "solid Sr₂N from the Materials Project", "solid SrO from the Materials Project"]}, "unpaired_electrons": {"+1": 0, "0": 1}, "capture_of_a_carrier": {"charge_before": 0, "captures": "hole", "zero_phonon_line_eV": 2.26, "relaxation_energy_eV": 0.48, "mean_phonon_energy_meV": 65, "huang_rhys_factor": 7.4, "classical_barrier_to_nonradiative_capture_eV": 1.63, "emission_peak_if_radiative_eV": 1.78, "emission_width_at_300_K_eV": 0.45}}, "ground_state": {"method": "r²SCAN", "program": "our DFT code", "energy_above_hull_meV_per_atom": 35, "magnetic_order": "none"}, "notes_on_the_results": {"notes": ["Aligned by the mean electrostatic potential, HSE06's valence-band top lies 0.44 eV below r²SCAN's, and its conduction-band bottom 0.11 eV above r²SCAN's, whose gap is 2.04 eV with the supercell's settings. Unless it is said below, a deep level stays put while those edges move, so its depth changes by that edge's shift.", "The formation energies and levels are from single points in our DFT code with r²SCAN, at the same k-point, on the structures that VASP relaxed: the perfect cell's and the defect's at charges of +1, 0 and −1, and also as the trapped electron distorts it. The elements' energies are our DFT code's too, as the chemical potentials are. The structures, the spins, the orbitals that decide which states count and the relaxation that follows a capture are VASP's. So are r²SCAN's own gap and band edges above.", "At the level (+1/0) the electron is localised on and around one Ti (one with 4 N neighbours). Its energy is taken from the orbital that it fills, in the distorted cell with that orbital empty, since r²SCAN would spread it out, and moves with the conduction-band bottom from r²SCAN to HSE06. It isn't known whether the defect can turn negative, since no starting structure put a second electron into the first one's distortion.", "At a charge of +1, it has 1 Ti at 1.91 Å and 2 Sr at 2.48 to 2.55 Å, where N had 1 Ti at 1.89 Å and 2 Sr at 2.53 to 2.58 Å. At a charge of 0 the defect has the localised electron. 44% of its orbital is on one Ti, with 39% on another Ti nearby. The first Ti's 4 bonds to N, of 1.89 to 1.98 Å, lengthen by between 0.02 and 0.06 Å.", "These energies put the crystal 20 meV per atom above its competing phases of other formulas, which is within the functional's error, so it is taken as level with them, which narrows the chemical potentials' range or fixes them.", "At a charge of 0 the defect can capture a hole from the valence-band top, which frees 2.26 eV. The atoms then move, by 2.2 amu^½ Å in mass-weighted distance, and give 0.48 eV to phonons, so the emission peaks at 1.78 eV. Of that relaxation, 0.20 eV is the correction for the cell's size, mostly for the ions' polarisation beyond it. The motion and its forces are only those within the cell. By the forces that set off that motion, the phonons' mean energy is 65 meV, and so the Huang–Rhys factor is 7.4. That makes the band 0.42 eV wide at half its height in the cold, and 0.45 eV at 300 K. The two states' parabolas cross 1.6 eV up, which is the classical barrier to capture without light. Any error in HSE06's gap passes into these energies. Stiff modes rule the phonons' mean energy, so the Huang–Rhys factor is a lower bound. In our tests in GaN, this method's emission peaks were 0.15 to 0.9 eV too low.", "At a charge of −1 the extra electrons spread widely from each of the search's usual starting structures that settled in PBEsol, whose conduction band lies too low. So three distorted starting structures were relaxed again at a k-point where that band lies 0.17 eV higher. None gave a settled structure with those electrons localised in the gap. A DX centre isn't ruled out.", "N₂ and O₂ are taken as no richer than at 1000 K and 1 bar, and all else is at 0 K. With the Fermi level less than 1.07 eV above the valence-band top its energy is below zero, so it would form until it had pushed the Fermi level back.", "Only the nearest neighbours are listed, so longer bonds may be left out. HSE06 often makes so wide a gap too narrow, by a few tenths of an eV or, in the widest, by over 2 eV, so levels may lie further from one edge or both than is given, and one just inside the true gap may be missed. The edges' error also passes into the formation energies of charged states, and of those with a shallow or localised carrier.", "The remaining notes are on the crystal's structure and ground state.", "The crystal lies 35 meV per atom above another structure of this formula, one built by analogy with a form of Ba₅Ti₂N₆, in space group P-1."]}, "run_times": {"this_property": ["Our DFT code, r²SCAN single point (26 atoms, 24 k-points): 22 s on 4 vCPUs (Intel Xeon).", "Our DFT code, HSE06 single point with band energies (26 atoms, 30 k-points, bands at 1 k-point): 3.3 min on 32 vCPUs (Intel Xeon).", "Our DFT code, r²SCAN single point with band energies (26 atoms, 42 k-points, bands at 4 k-points): 16 s on 16 vCPUs (Intel Xeon).", "Our DFT code, r²SCAN DFPT Γ-point phonons, permittivity and Born charges with their ground state (26 atoms, 32 k-points, further k-points of its own for the field's response): 3.8 min on 16 vCPUs (Intel Xeon).", "pydefect, finite-size charge corrections, 16 runs: 2 to 5 s each on 4 vCPUs, summing to 41 s.", "Our DFT code, r²SCAN single point, 5 runs (78 atoms, 1 k-point): from 31 s (charged cell) to 79 s (spin-polarised) on 4 vCPUs (Intel Xeon), summing to 3.8 min.", "Our DFT code, r²SCAN single point with band energies (26 atoms, 42 k-points, bands at 13 k-points): 56 s on 4 vCPUs (Intel Xeon).", "Its runs, timed or not, include those on the perfect crystal, and any on an element, but not those behind its hull of competing phases."]}}